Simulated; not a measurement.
{"material": "amorphous In₃₁Zn₂₇Sn₂₃Si₁₉ oxide", "family": "amorphous oxide semiconductors", "design": {"base": "Sn", "second": "Si", "second_percent": 19, "third": "Zn", "third_percent": 27, "fourth": "In", "fourth_percent": 31}, "nominal_atomic_percent": {"In": 12.04, "O": 61.17, "Si": 7.38, "Sn": 8.93, "Zn": 10.49}, "method": "One cell of this glass, which learned potentials quenched from the melt and DFT then relaxed. One cell's values scatter about the glass's. Springs kept the hot anions from pairing. So fast a quench leaves more disorder than a real glass has, and the composition may really crystallise or unmix. VASP then calculated the cells in r²SCAN+rVV10 at one k-point, without spin. A cell counts as relaxed if no force is over 0.15 eV/Å. A learned potential proposes how the ions follow a strain or a field, and directions in which it slides are pinned. That can leave one cell's modulus a fifth too high. The moduli are Voigt's averages, an upper bound. Neighbours are counted within 1.32 times the cation's usual distance to its three nearest anions, and their means are over the cations. The mean bond length averages each kind of bond's median. The formation energy is from the elements' crystals and molecules, whose runs had their own cutoff and k-meshes, with no correction. The electrons' responses are plain r²SCAN's. ε∞ is from our DFT code, by perturbation theory on a 3×3×3 mesh, with the cells as VASP had relaxed them. The ions' part of κ is VASP's, with Born charges from a finite field at one k-point. The spectrum is VASP's, of independent electrons on a 3×3×3 mesh, with the empty bands raised by HSE06's shift. Tauc's line is fitted where α is 30,000 to 200,000 per cm, and no gap is given where it ends well below the cells' lowest transitions. The index is at 633 nm, from our DFT code's ε∞, with that spectrum's dispersion.", "check_against_measurements": {"summary": "Against measurements on dense films and bulk glasses of oxides and oxynitrides, this method's mean error, and its root-mean-square error in a change, were: density 1% low and 5% (45 cases); Young's modulus 18% low and 21% (29 cases); index 1% high and 3% (34 cases); dielectric constant κ 3% low and 37% (76 cases); Tauc gap 13% low and 23% (31 cases, and 1 with no value). Over amorphous materials of all sorts, they were 1% high and 2% for 50 bond lengths, and 1% high and 13% for 53 coordination numbers. No formation energy or thermal conductivity was compared. Those cases had ε∞ from VASP's finite field at one k-point, so the index and κ with our DFT code's ε∞ haven't been compared with measurements.", "properties": {"density": {"bar": "met", "least_change_taken_as_resolved": "12%"}, "Young's modulus": {"bar": "missed, with an error in a change of 21% (23% among films), against a bar of 11% and 64% for predicting no change", "least_change_taken_as_resolved": "26%"}, "refractive index": {"bar": "missed, with an error in a change of 4.1% among films, against a bar of 3.5% and 19% for predicting no change", "least_change_taken_as_resolved": "7%"}, "dielectric constant κ": {"bar": "missed, with an error in a change of 37% (45% among films), against a bar of 15% and 90% for predicting no change", "least_change_taken_as_resolved": "57%"}, "mean bond length": {"bar": "missed, with an error in a change of 2.7% among films, against a bar of 2% and 22% for predicting no change", "least_change_taken_as_resolved": "4%"}, "mean coordination number": {"bar": "missed, with an error in a change of 13% (15% among films), against a bar of 10% and 69% for predicting no change", "least_change_taken_as_resolved": "17%"}}}, "atoms_in_the_cell": {"In": 12, "O": 63, "Si": 8, "Sn": 9, "Zn": 11}, "density_g_per_cm3": 5.679, "youngs_modulus_gpa": 82.643, "mean_coordination": 4.975, "mean_bond_length_angstrom": 2.014, "formation_energy_ev_per_atom": -1.991, "static_dielectric_constant": 13.584, "refractive_index": 1.997, "bulk_modulus_gpa": 103.328, "shear_modulus_gpa": 30.235, "electronic_dielectric_constant": 3.833, "hse06_gap_between_levels_at_gamma_ev": 2.727, "failures": [], "structure_from_the_learned_potential": {"cubic_cell_side_angstrom": 10.883, "positions_angstrom": {"In": [[5.129, 3.714, 10.379], [1.425, 8.986, 1.268], [5.098, 6.13, 5.193], [2.452, 1.684, 0.065], [5.7, 9.007, 2.685], [2.369, 4.339, 8.389], [2.604, 5.642, 0.559], [8.528, 6.517, 3.092], [9.05, 10.679, 2.55], [0.31, 3.385, 2.872], [8.038, 4.004, 7.92], [9.422, 9.332, 5.769]], "O": [[1.13, 5.839, 7.461], [8.168, 8.082, 6.915], [6.717, 5.823, 7.485], [4.463, 5.504, 1.711], [2.236, 0.11, 1.556], [1.749, 8.384, 8.425], [2.93, 8.678, 10.778], [1.792, 10.773, 9.611], [6.143, 3.026, 1.433], [5.462, 10.078, 0.87], [1.589, 8.92, 3.453], [0.703, 2.602, 0.986], [4.109, 0.913, 6.971], [10.295, 9.642, 1.227], [10.692, 7.791, 10.348], [0.654, 8.44, 5.857], [4.83, 7.518, 3.748], [6.911, 0.318, 8.539], [8.129, 0.34, 5.678], [8.703, 7.506, 1.282], [10.382, 10.784, 4.44], [5.643, 9.738, 6.352], [2.347, 4.079, 3.351], [9.495, 7.991, 4.106], [7.033, 5.341, 2.184], [4.288, 3.517, 8.384], [9.404, 1.88, 2.904], [6.421, 2.913, 6.582], [3.976, 9.713, 8.482], [0.032, 3.0, 4.93], [4.126, 1.642, 2.147], [9.516, 4.665, 2.862], [9.947, 10.416, 7.583], [7.15, 6.534, 4.959], [7.346, 9.935, 3.468], [9.922, 1.461, 9.545], [7.57, 3.055, 4.235], [2.343, 0.966, 4.098], [9.826, 4.58, 8.826], [4.112, 10.122, 3.374], [3.054, 9.382, 6.021], [4.676, 1.496, 10.183], [6.112, 8.161, 9.07], [3.526, 5.858, 9.518], [2.438, 3.871, 6.043], [6.809, 2.971, 9.241], [3.302, 3.584, 0.488], [1.768, 6.932, 1.926], [5.358, 1.563, 4.565], [6.004, 7.599, 1.185], [1.076, 4.942, 10.192], [5.115, 4.152, 4.47], [2.89, 6.28, 4.974], [8.987, 5.471, 6.493], [7.779, 0.831, 1.064], [0.596, 5.523, 4.656], [1.406, 0.735, 6.534], [1.372, 2.502, 9.046], [8.831, 3.565, 0.34], [9.248, 2.528, 6.923], [8.42, 9.349, 10.301], [6.103, 5.571, 10.483], [4.208, 6.848, 7.028]], "Si": [[3.244, 0.439, 2.816], [5.921, 6.017, 1.205], [7.82, 6.562, 6.437], [9.496, 8.464, 0.295], [2.636, 9.346, 9.36], [4.191, 10.139, 6.925], [6.084, 2.922, 4.973], [2.082, 4.849, 4.768]], "Sn": [[10.54, 3.36, 10.282], [5.495, 1.859, 8.162], [5.23, 6.495, 8.756], [2.22, 7.447, 6.767], [9.279, 1.883, 4.978], [1.408, 10.23, 5.007], [8.062, 3.436, 2.121], [5.785, 1.09, 0.982], [0.488, 0.745, 8.299]], "Zn": [[6.356, 10.87, 4.89], [0.412, 7.379, 4.066], [3.064, 7.517, 3.233], [10.882, 6.296, 9.186], [2.781, 1.99, 5.796], [4.195, 3.661, 2.547], [8.453, 0.425, 10.204], [6.894, 9.329, 7.815], [10.636, 4.583, 6.204], [8.488, 0.866, 7.586], [6.571, 8.883, 10.733]]}}, "structure_relaxed_by_dft": {"cubic_cell_side_angstrom": 10.875, "positions_angstrom": {"In": [[5.124, 3.712, 10.379], [1.422, 8.98, 1.272], [5.093, 6.138, 5.19], [2.447, 1.679, 0.071], [5.686, 8.995, 2.669], [2.367, 4.333, 8.382], [2.596, 5.628, 0.569], [8.51, 6.52, 3.098], [9.044, 10.652, 2.549], [0.316, 3.381, 2.865], [8.035, 3.986, 7.91], [9.413, 9.321, 5.767]], "O": [[1.123, 5.831, 7.458], [8.166, 8.067, 6.918], [6.705, 5.809, 7.481], [4.464, 5.493, 1.697], [2.235, 0.105, 1.561], [1.751, 8.377, 8.424], [2.934, 8.662, 10.78], [1.782, 10.758, 9.619], [6.144, 3.024, 1.447], [5.432, 10.072, 0.861], [1.59, 8.923, 3.451], [0.697, 2.589, 0.984], [4.109, 0.918, 6.962], [10.291, 9.65, 1.202], [10.682, 7.783, 10.333], [0.644, 8.433, 5.855], [4.838, 7.494, 3.722], [6.907, 0.321, 8.546], [8.124, 0.328, 5.67], [8.7, 7.522, 1.296], [10.377, 10.788, 4.434], [5.642, 9.724, 6.354], [2.355, 4.08, 3.342], [9.487, 8.008, 4.09], [7.036, 5.339, 2.176], [4.291, 3.524, 8.373], [9.391, 1.874, 2.891], [6.423, 2.903, 6.582], [3.973, 9.716, 8.485], [0.051, 2.986, 4.921], [4.119, 1.645, 2.144], [9.52, 4.671, 2.854], [9.938, 10.394, 7.585], [7.148, 6.532, 4.952], [7.327, 9.932, 3.451], [9.906, 1.465, 9.536], [7.578, 3.059, 4.24], [2.337, 0.974, 4.097], [9.824, 4.571, 8.803], [4.122, 10.122, 3.39], [3.048, 9.377, 6.022], [4.674, 1.49, 10.171], [6.098, 8.153, 9.062], [3.517, 5.855, 9.518], [2.442, 3.877, 6.04], [6.81, 2.963, 9.243], [3.29, 3.576, 0.478], [1.76, 6.925, 1.928], [5.358, 1.572, 4.548], [6.003, 7.597, 1.173], [1.065, 4.938, 10.194], [5.122, 4.16, 4.473], [2.883, 6.288, 4.966], [8.975, 5.452, 6.479], [7.765, 0.816, 1.07], [0.589, 5.513, 4.647], [1.405, 0.729, 6.54], [1.37, 2.497, 9.03], [8.825, 3.572, 0.337], [9.258, 2.517, 6.913], [8.41, 9.345, 10.273], [6.107, 5.566, 10.466], [4.198, 6.854, 7.028]], "Si": [[3.244, 0.441, 2.822], [5.921, 6.014, 1.197], [7.813, 6.549, 6.436], [9.485, 8.465, 0.284], [2.638, 9.337, 9.363], [4.188, 10.132, 6.924], [6.09, 2.928, 4.97], [2.083, 4.851, 4.758]], "Sn": [[10.534, 3.358, 10.27], [5.488, 1.857, 8.162], [5.22, 6.488, 8.749], [2.209, 7.44, 6.762], [9.286, 1.87, 4.968], [1.406, 10.225, 5.009], [8.062, 3.435, 2.122], [5.774, 1.089, 0.987], [0.482, 0.738, 8.299]], "Zn": [[6.34, 10.857, 4.887], [0.409, 7.367, 4.052], [3.054, 7.518, 3.244], [10.872, 6.29, 9.174], [2.769, 1.994, 5.788], [4.211, 3.658, 2.56], [8.432, 0.438, 10.193], [6.901, 9.324, 7.82], [10.632, 4.567, 6.213], [8.477, 0.86, 7.575], [6.561, 8.892, 10.717]]}}, "run_times": ["r²SCAN response to a field in our DFT code, 4 runs (98 to 103 atoms): 26 to 41 s each on one H100."]}